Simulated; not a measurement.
{"formula": "Mg4Co7As6", "space_group": "Im-3m", "property": "magnetic ground state among collinear orders", "method": {"name": "r²SCAN", "program": "dft", "known_error": "On metals of V to Ni other than oxides and halides in our tests, it told rightly whether a magnet has a net moment or is an antiferromagnet in 82 of 96, made strong magnets' net moments 14% too large on average, and gave moments to 13 of 22 that have no magnetic order. Its competing phases and elements may have used any of our builds. Put on one zero, their energies agreed within 0.13 meV per atom in nine of ten, but about one magnetic run in fifty ended in another state."}, "notes": ["The moments are spins alone, and a site's is that within a sphere whose radius is about 0.4 of its atom's shortest bond.", "A label such as Co1 counts that element's sites, in the structure's order.", "The polarisation is averaged over about 0.1 eV.", "Moments that are too large can reverse the polarisation's sign, as they do in iron.", "r²SCAN puts the magnetic metals Cr, Fe and Co too low in energy beside many of their compounds, so one that has been made can seem unstable, most of all where that element is among its competing phases.", "In our tests r²SCAN made most magnetic metals' net moments too large, a few by over half. A weak moment can be several times too large, and even a large one may not be real."], "caution": "Some of these results are doubtful; see the notes after them.", "values": {"magnetic_order": "ferrimagnetic", "kind_of_order_is_decided_in_this_method": false, "net_moment_μB_per_formula_unit": 0.31, "magnetisation_T": 0.015, "site_moments_μB": {"Co1": -0.09, "Co2": [0.58, -0.95]}, "spin_polarisation_at_fermi_level_percent": 10, "list_of_orders": [{"order": "the ground state's order (spins opposed in 2/3 of the Co2–Co2 pairs at 2.73 Å and 2/3 at 4.73 Å)", "energy_meV_per_magnetic_atom": -21}, {"order": "spins opposed in all of the Co2–Co2 pairs at 2.73 Å and all at 4.73 Å (0.8 μB on only 4/7 of the Co)", "energy_meV_per_magnetic_atom": -21}, {"order": "spins opposed in none of the Co2–Co2 pairs at 2.73 Å, half of the Co1–Co2 pairs at 4.32 Å and all of the Co2–Co2 pairs at 4.73 Å (0.5 to 0.9 μB on only 5/7 of the Co)", "energy_meV_per_magnetic_atom": -16.3}, {"order": "parallel spins (0.3 to 0.8 μB on Co)", "energy_meV_per_magnetic_atom": 0}]}, "structure": {"cell": {"a": 7.727}, "sites": [["Mg", "8c", 0.25, 0.25, 0.25], ["Co", "2a", 0, 0, 0], ["Co", "12d", 0.25, 0, 0.5], ["As", "12e", 0.3154, 0, 0]], "relaxed_in": "r²SCAN", "starting_structure": "a guess, made by putting other elements into another crystal's structure, and relaxing or resizing it with learned potentials"}, "ground_state": {"method": "r²SCAN", "program": "dft", "energy_above_hull_meV_per_atom": 78}, "notes_on_the_results": {"notes": ["By their coarse meshes of k-points, the list's energies can be several meV off.", "The magnetic order is undecided, since the lowest states are too close to rank with confidence. One of them has opposed spins and no net moment, and the values are for another. Spins are opposed in 2/3 of the Co2–Co2 pairs at 2.73 Å and in none at 3.86 Å.", "This is the lowest state found from 17 collinear starts. The list's distances and energies, per magnetic atom, are from rougher runs with fewer k-points, on the structure relaxed from parallel spins. With the two compared states relaxed and with the full k-points, this state lies 23 meV per magnetic atom below parallel spins. The list leaves out further states, from −11.8 up. The atoms that count as magnetic here are 6/7 of the Co.", "By our own fit to the orders' energies, the couplings compete. So a non-collinear order, which this search leaves out, is likely to be lower.", "In its magnetic order, a distortion strains the crystal by up to 0.3%, which is averaged out in the structure that is given."]}}